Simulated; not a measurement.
{"formula": "Ti4AsPN2", "space_group": "P-6m2", "property": "electric field gradients and quadrupole couplings", "method": {"name": "r²SCAN", "program": "dft", "known_error": "In our tests on 74 crystals, 83 quadrupole couplings of various elements lay typically 10% from the measured ones, and within 25% four times in five, though small ones can be far off."}, "notes": ["The gradients are for atoms at rest. Vzz is the tensor's principal value of largest size. A coupling is the size of eQVzz/h, for the isotope's tabulated quadrupole moment Q (Stone, IAEA, INDC(NDS)-0833, 2021). A site's number counts its element's sites in the structure's order."], "caution": "Some of these results are doubtful; see the notes after them.", "values": {"sites": {"Ti1": {"Vzz_1e21_V_per_m2": -0.5, "asymmetry": 0.0, "isotope": "49Ti", "quadrupole_coupling_size_MHz": 2.97, "highest_NQR_line_MHz": 0.636}, "Ti2": {"Vzz_1e21_V_per_m2": 0.24, "asymmetry": 0.0, "isotope": "49Ti", "quadrupole_coupling_size_MHz": 1.44, "highest_NQR_line_MHz": 0.308}, "As": {"Vzz_1e21_V_per_m2": -7.69, "asymmetry": 0.0, "Vzz_axis": "along c", "isotope": "75As", "quadrupole_coupling_size_MHz": 57.8, "highest_NQR_line_MHz": 28.9}, "P": {"Vzz_1e21_V_per_m2": -2.54, "asymmetry": 0.0}, "N": {"Vzz_1e21_V_per_m2": -0.14, "asymmetry": 0.0, "isotope": "14N", "quadrupole_coupling_size_MHz": 0.071, "highest_NQR_line_MHz": 0.053}}}, "structure": {"cell": {"a": 3.174, "c": 11.442}, "sites": [["Ti", "2g", 0, 0, 0.352], ["Ti", "2h", "1/3", "2/3", 0.1597], ["As", "1a", 0, 0, 0], ["P", "1d", "1/3", "2/3", 0.5], ["N", "2i", "2/3", "1/3", 0.2543]], "relaxed_in": "r²SCAN", "starting_structure": "a calculated one from the Open Quantum Materials Database"}, "ground_state": {"method": "r²SCAN", "program": "dft", "energy_above_hull_meV_per_atom": 90, "magnetic_order": "none"}, "notes_on_the_results": {"notes": ["By Löwdin's projections, As's p orbital along the axis of Vzz holds 1.38 electrons, and the two across it 1.23 each on average. These counts move charge from anions to cations, so they compare only between sites with like neighbours, and to about 0.03 electron. In our tests an imbalance of under 0.2 electron followed the gradient poorly.", "At Ti1, Ti2, P and N, a coarser mesh of k-points may change the gradient by up to a quarter, or by 0.04 × 10²¹ V/m² where it is small."]}, "run_times": {"this_property": ["r²SCAN single point with electric field gradients (8 atoms, 4,732 k-points): 15 s on 16 vCPUs (AMD EPYC).", "r²SCAN single point with electric field gradients (8 atoms, 2,400 k-points): 32 s on 4 vCPUs (AMD EPYC).", "r²SCAN single point (8 atoms, 1,280 k-points): 23 s on 4 vCPUs (AMD EPYC).", "Together these used 7.7 vCPU-minutes."]}}